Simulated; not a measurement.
{"formula": "Fe2AlSi", "space_group": "P4/mmm", "property": "phonon-limited electrical resistivity", "method": {"name": "An attempt at harmonic phonons and their coupling to the electrons by linear response in r²SCAN, without spin–orbit coupling, and then at the Boltzmann equation, whose result our own script scales to the converged plasma energy", "program": "dft", "known_error": "In our tests it gave 0.35 to 1.6 times the measured resistivities of 37 compounds, and typically 0.85 times."}, "notes": ["The DFT code relaxed the crystal again in r²SCAN, where its volume is the same. Linear response gave its harmonic phonons and their coupling to the electrons, on a mesh that stands for a supercell 11 Å wide. The electrons' smearing of 0.4 eV, with which the phonons were calculated, can hide a weak charge-density wave. For the sums over the Fermi surface, the phonons and their coupling were interpolated onto a much denser mesh.", "By Drude's formula, the resistivity is scaled from the plasma energy on the Fermi surface's mesh to the converged one. The mean free path isn't scaled, and its change with the mesh isn't given. With an eighth of the points on the mesh for the Fermi surface, the resistivity comes out within 1%, and the wire's differs by under 1%. The full mesh's density of states is within 3% of the converged one. The phonons' own mesh wasn't refined. At q = (0.5, 0, 0), q = (0.5, 0, 0.5), q = (0.5, 0.5, 0) and q = (0.5, 0.5, 0.5) in the reciprocal axes of the cell that is given, where a distortion would double the primitive cell, the phonons are merely interpolated, so an instability there could be missed.", "Spin fluctuations are left out, and if they are strong here they would add to the resistivity.", "The remaining notes are on the crystal's structure and ground state.", "r²SCAN puts the magnetic metals Cr, Fe and Co too low in energy beside many of their compounds, so one that has been made can seem unstable, most of all where that element is among its competing phases."], "caution": "Some of these results are doubtful; see the notes after them.", "values": {"resistivity_300K_microohm_cm": null}, "structure": {"cell": {"a": 3.92, "c": 2.787}, "sites": [["Fe", "2e", 0, 0.5, 0.5], ["Al", "1a", 0, 0, 0], ["Si", "1c", 0.5, 0.5, 0]], "relaxed_in": "r²SCAN", "starting_structure": "a calculated one from the Alexandria database"}, "ground_state": {"method": "r²SCAN", "program": "dft", "energy_above_hull_meV_per_atom": 44, "magnetic_order": "ferromagnetic", "kind_of_order_is_decided_in_this_method": false}, "notes_on_the_results": {"notes": ["No value is given. The ground state has moments, which a run in PBEsol didn't keep, and this calculation is of the crystal without them.", "The run's numbers follow all the same. They may be far off.", "By the Boltzmann equation, phonons give a perfect crystal 10.5 μΩ cm at 300 K, as the inverse of its mean conductivity. It is 10.6 in the plane of a and b, and 10.5 along c.", "Carriers, in r²SCAN: a plasma energy of 5.21 eV, 0.90 states per eV per atom at the Fermi level, and a root mean square speed of 0.35 × 10⁶ m/s. The plasma energy is a root mean square over directions. It is 5.22 in the plane of a and b, and 5.21 along c. The density of states is averaged over much less than 0.1 eV, and a mean over that range differs from it.", "Scattering: λ = 0.25, and λ_tr = 0.29 with each collision counted by how much it turns the current. Half of λ_tr comes from phonons under 29.3 meV. The lifetime, by Drude's formula, is 17.1 fs.", "In μΩ cm, the resistivity is 1207 λ_tr over the square of the plasma energy in eV, times 0.88 for how fully 300 K excites the phonons, and times 0.93 for the rest: the current favours the states that scatter least, and the bands change within kT of the Fermi level. With only the temperature and the phonons' excitation changed, as in Ziman's formula, it rises by 0.414% per K at 300 K, and falls to 0.74 μΩ cm at 77 K, where that formula errs high. Half of the resistivity at 77 K comes from phonons under 26.4 meV.", "The mean free path, weighted by the current, is 8.68 nm. A square wire 8 nm wide along c, the best of three directions at right angles, would have 18.2 μΩ cm, if its walls scatter every electron diffusely. Wires in other directions may differ: in our two tests on cubic metals, they gave up to 7% more in NiAl, and about twice as much in ReO₃.", "The remaining notes are on the crystal's structure and ground state.", "Another structure of this formula, one from OQMD in space group Pm-3m, lies 16 meV per atom below the crystal.", "The magnetic order is undecided, since the lowest states are too close to rank with confidence. DFT often gives a metal weak moments that the real one lacks, so this one's may not be real."]}, "run_times": {"this_property": ["r²SCAN single point (4 atoms, 200 k-points): 4 s on 4 vCPUs (Intel Xeon).", "r²SCAN relaxation (4 atoms, 882 k-points, 4 steps): 8 s on 4 vCPUs (Intel Xeon).", "r²SCAN relaxation (4 atoms, 4,860 k-points, 4 steps): 14 s on 16 vCPUs (Intel Xeon).", "r²SCAN DFPT electron–phonon coupling with its ground state, Boltzmann resistivity and Eliashberg equations (4 atoms, 972 k-points, 36-point q-mesh, 18,432-point fine k- and q-mesh): 6.1 min on 16 vCPUs (Intel Xeon).", "Together these used 1.7 vCPU-hours."]}}